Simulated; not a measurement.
{"formula": "Tl2SnCl6", "space_group": "Fm-3m", "property": "Mössbauer parameters", "of": {"nucleus": "119Sn"}, "method": {"name": "r²SCAN+rVV10", "program": "dft", "known_error": "In our tests its isomer shifts missed 27 measured ones by 0.12 mm/s on average, and its splittings were typically a quarter off, and too large for tin(II)."}, "notes": ["The parameters are for atoms at rest. Velocities are for the γ ray of 23.87 keV.", "The isomer shift is against CaSnO₃ or SnO₂, from the density at the nucleus by a straight line that is fitted to the measured shifts of 27 sites. How well it ranks similar crystals hasn't been tested.", "The values leave out spin–orbit coupling.", "The remaining notes are on the crystal's structure and ground state.", "Without spin–orbit coupling, the gap in r²SCAN+rVV10 of a halide of Tl or Pb is typically about 10% too narrow."], "values": {"sites": {"Sn": {"isomer_shift_mm_per_s": 0.66, "quadrupole_splitting_mm_per_s": 0}}}, "structure": {"cell": {"a": 9.87}, "sites": [["Tl", "8c", 0.25, 0.25, 0.25], ["Sn", "4a", 0, 0, 0], ["Cl", "24e", 0.247, 0, 0]], "relaxed_in": "r²SCAN+rVV10", "starting_structure": "a measured one from the Crystallography Open Database"}, "ground_state": {"method": "r²SCAN+rVV10", "program": "dft", "energy_above_hull_meV_per_atom": 0, "magnetic_order": "none"}, "notes_on_the_results": {"notes": ["By Löwdin's projections, Sn's valence shell holds 1.04 s and 1.80 p electrons. These counts move charge from anions to cations, so they compare only between sites with like neighbours, and to about 0.03 electron. In a few test crystals an s electron was worth about +3.6 mm/s of shift, and a p electron −0.4."]}, "run_times": {"this_property": ["r²SCAN+rVV10 single point with electric field gradients (9 atoms, 6×6×6 k-mesh): 8 s on 4 vCPUs (AMD EPYC).", "r²SCAN+rVV10 single point (9 atoms, 6×6×6 k-mesh): 7 s on 4 vCPUs (AMD EPYC).", "Together these used 60 vCPU-seconds."]}}